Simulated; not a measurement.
{"formula": "NaBr·2H2O", "space_group": "P2_1/c", "property": "relaxed structure and formation energy", "method": {"name": "r²SCAN+rVV10", "program": "dft", "known_error": "On layered crystals in our tests, it missed measured formation enthalpies by 0.08 eV per atom and volumes by 1.9% on average. Its competing phases and elements may have used any of our builds. Put on one zero, their energies agreed within 0.13 meV per atom in nine of ten, but about one magnetic run in fifty ended in another state."}, "notes": ["A learned potential took the relaxation's first steps, and DFT finished it. No distortion of lower symmetry was looked for, except any that an order of spins or orbitals brings, so the crystal may be unstable against one.", "The hull is built from a list of measured and predicted phases of these elements, in the same method. Most of those were relaxed by a learned potential and then loosely by DFT, which in a few left the potential's cell as it was.", "The formation energy leaves out zero-point energy, which matters with so much hydrogen.", "A label such as O1 counts that element's sites, in the structure's order.", "The formation energy is relative to bcc Na, O₂ molecules, H₂ molecules and solid Br₂.", "Our list of phases has no other structure of this formula, so none was compared.", "The gap in r²SCAN+rVV10 is typically 20 to 30% too narrow, by our tests."], "structure": {"cell": {"a": 6.553, "b": 10.271, "c": 6.637, "beta": 115.31}, "sites": [["Na", "4e", 0.0099, 0.1674, 0.4533], ["O", "4e", 0.2073, 0.6851, 0.8303], ["O", "4e", 0.2211, 0.0115, 0.7234], ["H", "4e", 0.2183, 0.5969, 0.7807], ["H", "4e", 0.2434, 0.0405, 0.8714], ["H", "4e", 0.3609, 0.7036, 0.9373], ["H", "4e", 0.3707, 0.5135, 0.2392], ["Br", "4e", 0.2948, 0.1195, 0.2182]], "relaxed_in": "r²SCAN+rVV10", "before_relaxation": {"source": "a calculated one from the Materials Project", "space_group": "P2_1/c", "cell": {"a": 6.644, "b": 10.471, "c": 6.8, "beta": 113.45}, "sites": [["Na", "4e", 0.0131, 0.1677, 0.4567], ["O", "4e", 0.2085, 0.6858, 0.8221], ["O", "4e", 0.2166, 0.0107, 0.7197], ["H", "4e", 0.2254, 0.5979, 0.7771], ["H", "4e", 0.2348, 0.0375, 0.8652], ["H", "4e", 0.3585, 0.7104, 0.9154], ["H", "4e", 0.3648, 0.5158, 0.235], ["Br", "4e", 0.2993, 0.1146, 0.2102]]}}, "values": {"formation_energy_eV_per_atom": -1.25, "energy_above_hull_meV_per_atom": 0, "cohesive_energy_eV_per_atom": 3.46, "band_gap_eV": 4.96, "gap_is_direct": true, "least_direct_gap_eV": 4.96, "density_g_per_cm3": 2.29, "volume_Å3_per_atom": 12.62, "magnetic_order": "none", "dimensions_of_bonding": 2, "is_polar": false, "nearest_neighbours_Å": {"O–H": 0.97, "H–Br": 2.33, "Na–O": 2.35}, "neighbours": {"Na": "4 O (1 at 2.35, 2 at 2.36 and 1 at 2.42 Å) and 2 Br at 2.93 and 2.94 Å [NaO₄Br₂ octahedron, angles 84 to 97°]", "O1 and O2": "2 H at 0.97 to 0.98 Å (103 to 105° apart) and 2 Na at 2.35 to 2.42 Å (Na–O–Na 96 to 102°)", "H1, H2 and H4": "1 O at 0.97 to 0.98 Å, facing 1 Br at 2.33 to 2.35 Å (O–H···Br 168 to 177°)", "H3": "1 O at 0.97 Å, facing 1 Br at 2.58 Å (O–H···Br 145°)", "Br": "3 H (1 at 2.33 and 2 at 2.35 Å) (bonded to other atoms) and 2 Na at 2.93 and 2.94 Å (Na–Br–Na 79°)"}, "shortest_distances_of_other_pairs_Å": {"Na–Na": 3.51}, "lowest_mixture_of_other_formulas": [{"formula": "H2O", "space_group": "R-3", "share_of_atoms": 0.75, "formation_energy_eV_per_atom": -1.067, "structure_is_from": "the Materials Project"}, {"formula": "NaBr", "space_group": "Fm-3m", "share_of_atoms": 0.25, "formation_energy_eV_per_atom": -1.8, "structure_is_from": "the Materials Project"}], "energy_above_that_mixture_meV_per_atom": 0}, "measured": ["Measured: density 2.176 g/cm³ (given as specific gravity).", "Measured: density 2180 kg/m³ (298 K).", "Measured: density 2.176 g/cm³.", "Measured: formation enthalpy -227.25 kcal/mol for NaBr(H2O)2 (298 K).", "Measured: formation enthalpy -953 kJ/mol for NaBr(H2O)2 (monoclinic, 298 K)."], "notes_on_the_results": {"notes": ["Through its 4 O and 2 Br, Na shares edges with 3 Na.", "The strongest bonds, judged by their lengths, form layers, and the shortest contact between those is H–Br at 2.35 Å. Between atoms other than H it is O–Br at 3.31 Å.", "The relaxed crystal is itself among the listed phases, one from the Materials Project, and the Materials Project or the COD lists a sample in its space group.", "No moments survive from a start with parallel spins.", "The band gap is direct, at Γ."]}, "run_times": {"relaxation_and_ground_state": ["The learned potential PET-MAD, first guess at the structure, which DFT may not use (32 atoms): 13 s on 4 vCPUs (AMD EPYC).", "r²SCAN+rVV10 single point (32 atoms, 24 k-points, spin-polarised): 12 s on 16 vCPUs (AMD EPYC).", "r²SCAN+rVV10 relaxation, 2 runs (32 atoms): 10 s (96 k-points, 2 steps) and 18 s (24 k-points, 9 steps) on 16 vCPUs (AMD EPYC).", "r²SCAN+rVV10 single point with band energies, 3 runs (32 atoms, 24 k-points): from 5 s (bands at 20 k-points) to 14 s (bands at 86 k-points) on 16 vCPUs (AMD EPYC), summing to 24 s.", "Together these used 18 vCPU-minutes."]}}